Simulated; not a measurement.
{"formula": "Sr2HfO4", "space_group": "P4_2/ncm", "property": "relaxed structure and formation energy", "method": {"name": "r²SCAN", "program": "dft", "known_error": "On oxides and halides in our tests, it missed measured formation enthalpies by 0.07 eV per atom and volumes by 1% on average. Its competing phases and elements may have used any of our builds. Put on one zero, their energies agreed within 0.13 meV per atom in nine of ten, but about one magnetic run in fifty ended in another state."}, "notes": ["A learned potential took the relaxation's first steps, and DFT finished it. No distortion of lower symmetry was looked for, except any that an order of spins or orbitals brings, so the crystal may be unstable against one.", "The values with spin–orbit coupling rest on a further run, with no atom moved. All the others leave it out.", "The hull is built from a list of measured and predicted phases of these elements, in the same method. Most of those were relaxed by a learned potential and then loosely by DFT, which in a few left the potential's cell as it was.", "In our tests the cohesive energies of 22 transition metals missed by 0.4 eV per atom on average, and a compound carries its elements' errors in proportion.", "A label such as O1 counts that element's sites, in the structure's order.", "The formation energy is relative to fcc Sr (ferromagnetic in r²SCAN, unlike the real metal; the moments lower that metal by about 8 meV per Sr atom), hcp Hf and O₂ molecules.", "The relaxed crystal is itself among the listed phases, one from the Materials Project.", "The gap in r²SCAN is typically 20 to 30% too narrow, by our tests."], "structure": {"origin_choice": 2, "cell": {"a": 5.821, "c": 12.575}, "sites": [["Sr", "8i", 0.0139, 0.0139, 0.1483], ["Hf", "4c", 0, 0, 0.5], ["O", "4a", 0.75, 0.25, 0], ["O", "4e", 0.25, 0.25, 0.4736], ["O", "8i", 0.0444, 0.0444, 0.6636]], "relaxed_in": "r²SCAN", "before_relaxation": {"source": "a calculated one from the Materials Project", "space_group": "P4_2/ncm", "origin_choice": 2, "cell": {"a": 5.796, "c": 12.614}, "sites": [["Sr", "8i", 0.0121, 0.0121, 0.1482], ["Hf", "4c", 0, 0, 0.5], ["O", "4a", 0.75, 0.25, 0], ["O", "4e", 0.25, 0.25, 0.4753], ["O", "8i", 0.0413, 0.0413, 0.6629]]}}, "values": {"formation_energy_eV_per_atom": -3.447, "energy_above_hull_meV_per_atom": 11, "cohesive_energy_eV_per_atom": 6.49, "band_gap_eV": 4.38, "gap_is_direct": false, "least_direct_gap_eV": 4.45, "density_g_per_cm3": 6.51, "volume_Å3_per_atom": 15.22, "magnetic_order": "none", "formation_energy_with_spin_orbit_eV_per_atom": -3.446, "band_gap_with_spin_orbit_eV": 4.37, "least_direct_gap_with_spin_orbit_eV": 4.41, "dimensions_of_bonding": 3, "is_polar": false, "nearest_neighbours_Å": {"Hf–O": 2.06, "Sr–O": 2.41}, "neighbours": {"Sr": "9 O at 2.41 to 3.26 Å", "Hf": "6 O (2 at 2.06, 2 at 2.08 and 2 at 2.09 Å) [HfO₆ octahedron]", "O1": "2 Hf at 2.06 Å (180° apart) and 4 Sr at 2.78 Å", "O2": "2 Hf at 2.08 Å (162° apart) and 4 Sr (2 at 2.66 and 2 at 2.93 Å)", "O3": "1 Hf at 2.09 Å and 5 Sr (1 at 2.41, 2 at 2.58 and 2 at 3.26 Å)"}, "shortest_distances_of_other_pairs_Å": {"Sr–Hf": 3.39, "Sr–Sr": 3.74}, "lowest_mixture_of_other_formulas": [{"formula": "SrHfO3", "space_group": "Pnma", "share_of_atoms": 0.714, "formation_energy_eV_per_atom": -3.652, "structure_is_from": "the Materials Project"}, {"formula": "SrO", "space_group": "Fm-3m", "share_of_atoms": 0.286, "formation_energy_eV_per_atom": -2.976, "structure_is_from": "the Materials Project"}], "energy_above_that_mixture_meV_per_atom": 11}, "notes_on_the_results": {"notes": ["Through its 9 O, Sr shares faces with 5 Sr and 4 Hf, edges with 4 Sr, and corners with 8 Sr and 1 Hf. Through its 6 O, Hf shares faces with 8 Sr, and corners with 2 Sr and 4 Hf (Hf–O–Hf 162 to 180°).", "Another structure of this formula, one built by analogy in space group Pbca, lies 2 meV per atom above the crystal, which counts as a tie, and has nearly the same volume.", "No moments survive from a start with parallel spins.", "The band gap is indirect, from a point near k = (0.28, 0.28, 0.5) to Γ. The least direct gap lies at Γ. Here k is in the reciprocal axes of the conventional cell."]}, "run_times": {"relaxation_and_ground_state": ["The learned potential PET-MAD, first guess at the structure, which DFT may not use (28 atoms): 11 s on 4 vCPUs (AMD EPYC).", "r²SCAN single point, 3 runs (28 atoms): from 11 s (16 k-points) to 26 s (32 k-points, spin-polarised) on 4 vCPUs (AMD EPYC), summing to 59 s.", "r²SCAN relaxation (28 atoms, 32 k-points, 5 steps): 10 s on 16 vCPUs (AMD EPYC).", "r²SCAN single point with band energies (28 atoms, 32 k-points, bands at 25 k-points): 11 s on 16 vCPUs (AMD EPYC).", "r²SCAN single point with band energies (28 atoms, 32 k-points, bands at 10 k-points): 20 s on 4 vCPUs (AMD EPYC).", "r²SCAN+SOC single point with band energies (28 atoms, 16 k-points, bands at 11 k-points): 23 s on 16 vCPUs (AMD EPYC).", "Together these used 18 vCPU-minutes."]}}